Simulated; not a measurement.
{"formula": "La2AuScTe5", "space_group": "Cmc2_1", "property": "band gap", "method": {"name": "HSE06, without phonons or spin–orbit coupling, but for the values that name the coupling", "program": "dft", "known_error": "In our tests on 27 semiconductors to which it gave under 1 eV, HSE06 missed the measured gap by 0.2 eV on average."}, "notes": ["The change that spin–orbit coupling makes to the gap is from HSE06 made self-consistent with it.", "In our tests on 16 gaps under 4 eV, HSE06 with the coupling was 0.2 eV narrower than measured on average, and it can be 1 eV narrower in an ionic crystal.", "The remaining notes are on the crystal's structure and ground state.", "The ground state's band edges weren't searched for again with spin–orbit coupling, so its gap with that may be too wide. The ground state's two gaps alone don't show whether spin–orbit coupling has inverted the bands."], "caution": "Some of these results are doubtful; see the notes after them.", "values": {"band_gap_eV": 0.45, "gap_type": "direct", "valence_top_at": "Γ", "conduction_bottom_at": "Γ", "least_direct_gap_eV": 0.45, "band_gap_with_spin_orbit_eV": 0.38, "least_direct_gap_with_spin_orbit_eV": 0.38}, "structure": {"cell": {"a": 4.347, "b": 18.966, "c": 12.997}, "sites": [["La", "4a", 0, 0.115, 0], ["La", "4a", 0, 0.1242, 0.3813], ["Au", "4a", 0, 0.4252, 0.2371], ["Sc", "4a", 0, 0.1871, 0.6803], ["Te", "4a", 0, 0.042, 0.6249], ["Te", "4a", 0, 0.2898, 0.0283], ["Te", "4a", 0, 0.3007, 0.343], ["Te", "4a", 0, 0.3484, 0.6885], ["Te", "4a", 0, 0.499, 0.9164]], "relaxed_in": "r²SCAN+rVV10", "starting_structure": "a calculated one from the Alexandria database"}, "ground_state": {"method": "r²SCAN+rVV10", "program": "dft", "energy_above_hull_meV_per_atom": 37, "band_gap_eV": 0.14, "band_gap_with_spin_orbit_eV": 0.13, "magnetic_order": "none"}, "notes_on_the_results": {"notes": ["In so narrow a gap the coupling may have inverted the bands, which this calculation doesn't check."]}, "run_times": {"this_property": ["HSE06 single point (18 atoms, 48 k-points): 49 s on 32 vCPUs (AMD EPYC).", "HSE06 single point with band energies, 3 runs (18 atoms): from 42 s (20 k-points, bands at 2 k-points) to 86 s (48 k-points, bands at 4 k-points) on 32 vCPUs (AMD EPYC), summing to 2.9 min.", "HSE06 single point with band energies, 2 runs (18 atoms, 10 k-points): 39 s (bands at 2 k-points) and 49 s (bands at 4 k-points) on 16 vCPUs (AMD EPYC).", "HSE06+SOC single point (18 atoms, 20 k-points): 4.5 min on 32 vCPUs (AMD EPYC).", "HSE06+SOC single point with band energies, 2 runs (18 atoms, 20 k-points, bands at 5 k-points): 13 to 16 min each on 32 vCPUs (Intel Xeon).", "Together these used 20 vCPU-hours."]}}